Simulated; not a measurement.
{"formula": "TmYAg2Se4", "space_group": "Cmm2", "property": "electric field gradients and quadrupole couplings", "method": {"name": "r²SCAN", "program": "our DFT code", "known_error": "In our tests on 74 crystals, 83 quadrupole couplings of various elements lay typically 10% from the measured ones, and within 25% four times in five, though small ones can be far off."}, "notes": ["The gradients are for atoms at rest. Vzz is the tensor's principal value of largest size. A site's number counts its element's sites in the structure's order.", "The remaining notes are on the crystal's structure and ground state.", "Tm is calculated as trivalent, with its 4f electrons held in the core, so their moment and levels are left out. Its PAW file is pslibrary's, regenerated with an added f projector that was set by agreement with VASP.", "Tm's empty 4f level may really lie below the conduction band, and narrow the gap.", "r²SCAN puts Cu's and Ag's filled d levels too high, so such a compound's gap is typically 0.6 to 1.1 eV too narrow, and can close."], "structure": {"cell": {"a": 9.537, "b": 9.544, "c": 4.245}, "sites": [["Ag", "4c", 0.25, 0.25, 0], ["Tm", "2a", 0, 0, 0.2154], ["Y", "2b", 0, 0.5, 0.786], ["Se", "4d", 0.2959, 0, 0.2799], ["Se", "4e", 0, 0.1989, 0.7238]], "relaxed_in": "r²SCAN", "starting_structure": "a calculated one from the Open Quantum Materials Database"}, "values": {"sites": {"Ag": {"Vzz_1e21_V_per_m2": 5.71, "asymmetry": 0.07, "Vzz_axis": "along c"}, "Tm": {"Vzz_1e21_V_per_m2": null}, "Y": {"Vzz_1e21_V_per_m2": 0.96, "asymmetry": 0.08}, "Se1": {"Vzz_1e21_V_per_m2": 8.22, "asymmetry": 0.63}, "Se2": {"Vzz_1e21_V_per_m2": 7.84, "asymmetry": 0.8}}}, "ground_state": {"method": "r²SCAN", "program": "our DFT code", "energy_above_hull_meV_per_atom": 0, "magnetic_order_without_4f_moments": "none"}, "notes_on_the_results": {"notes": ["In 10²¹ V/m², Vzz comes out as −1.82 (asymmetry 0.50) at Tm. That isn't given as a value, since the 4f electrons are frozen as a round shell, which leaves out their own gradient.", "By Löwdin's projections, Ag's d orbitals hold 9.88 electrons, and dxy + dx²−y² − (dxz + dyz)/2 − dz² is −0.02, with z along the axis of Vzz. These counts move charge from anions to cations, so they compare only between sites with like neighbours, and to about 0.03 electron. A positive imbalance makes Vzz more positive, but uneven p orbitals, which aren't counted, often outweigh it."]}, "run_times": {"this_property": ["Our DFT code, r²SCAN single point with electric field gradients (8 atoms, 192 k-points): 16 s on 4 vCPUs (AMD EPYC).", "Our DFT code, r²SCAN single point (8 atoms, 192 k-points): 20 s on 4 vCPUs (AMD EPYC).", "Together these used 2.4 vCPU-minutes."]}}